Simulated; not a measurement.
{"formula": "LiAlH4", "space_group": "P2_1/c", "property": "electric field gradients and quadrupole couplings", "method": {"name": "r²SCAN", "program": "dft", "known_error": "In our tests on 74 crystals, 83 quadrupole couplings of various elements lay typically 10% from the measured ones, and within 25% four times in five, though small ones can be far off."}, "notes": ["The gradients are for atoms at rest. Vzz is the tensor's principal value of largest size. A coupling is the size of eQVzz/h, for the isotope's tabulated quadrupole moment Q (Stone, IAEA, INDC(NDS)-0833, 2021). A site's number counts its element's sites in the structure's order.", "Our tests had no ²H.", "The remaining notes are on the crystal's structure and ground state.", "A real form can lie above another if it is made at high pressure or temperature. DFT can also misrank two forms, as r²SCAN puts rutile above anatase, and hcp Co above bcc.", "The gap in r²SCAN is typically 20 to 30% too narrow, by our tests."], "caution": "The crystal's structure or ground state is in some doubt; see the notes after the results.", "values": {"sites": {"Li": {"Vzz_1e21_V_per_m2": 0.043, "asymmetry": 0.51, "isotope": "7Li", "quadrupole_coupling_size_MHz": 0.041, "highest_NQR_line_MHz": 0.021}, "Al": {"Vzz_1e21_V_per_m2": 0.99, "asymmetry": 0.33, "Vzz_axis": "towards a neighbouring H", "isotope": "27Al", "quadrupole_coupling_size_MHz": 3.52, "highest_NQR_line_MHz": 1.03}, "H1": {"Vzz_1e21_V_per_m2": 0.95, "asymmetry": 0.35, "isotope": "2H", "quadrupole_coupling_size_MHz": 0.066, "highest_NQR_line_MHz": 0.055}, "H2": {"Vzz_1e21_V_per_m2": 1.12, "asymmetry": 0.13, "isotope": "2H", "quadrupole_coupling_size_MHz": 0.077, "highest_NQR_line_MHz": 0.06}, "H3": {"Vzz_1e21_V_per_m2": 1.12, "asymmetry": 0.11, "isotope": "2H", "quadrupole_coupling_size_MHz": 0.077, "highest_NQR_line_MHz": 0.06}, "H4": {"Vzz_1e21_V_per_m2": 1.13, "asymmetry": 0.06, "isotope": "2H", "quadrupole_coupling_size_MHz": 0.078, "highest_NQR_line_MHz": 0.06}}}, "structure": {"cell": {"a": 4.81, "b": 7.787, "c": 7.768, "beta": 112.1}, "sites": [["Li", "4e", 0.0745, 0.0357, 0.3263], ["Al", "4e", 0.3586, 0.7017, 0.5684], ["H", "4e", 0.1424, 0.6287, 0.0222], ["H", "4e", 0.2571, 0.5817, 0.3857], ["H", "4e", 0.2982, 0.2365, 0.373], ["H", "4e", 0.3217, 0.599, 0.7391]], "relaxed_in": "r²SCAN", "starting_structure": "a measured one, of the deuterated compound, from the Crystallography Open Database"}, "measured": ["The measured quadrupole coupling of its Al atoms is 3.9 MHz, for ²⁷Al (quoted by Zibrowius and Felderhoff, arXiv:1902.08540, 2019)."], "ground_state": {"method": "r²SCAN", "program": "dft", "energy_above_hull_meV_per_atom": 28, "magnetic_order": "none"}, "notes_on_the_results": {"notes": ["By Löwdin's projections, Al's p orbital along the axis of Vzz holds 0.55 electrons, and the two across it 0.60 each on average. These counts move charge from anions to cations, so they compare only between sites with like neighbours, and to about 0.03 electron. In our tests an imbalance of under 0.2 electron followed the gradient poorly.", "The remaining notes are on the crystal's structure and ground state.", "The crystal lies 28 meV per atom above another structure of this formula, one from our own calculations in space group P2_1/c too but with its atoms arranged differently."]}, "run_times": {"this_property": ["r²SCAN single point with electric field gradients (24 atoms, 144 k-points): 5 s on 16 vCPUs (AMD EPYC).", "r²SCAN single point (24 atoms, 144 k-points): 6 s on 16 vCPUs (AMD EPYC).", "Together these used 2.9 vCPU-minutes."]}}